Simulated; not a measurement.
{"formula": "MgAu4Zn2", "space_group": "I4/mmm", "property": "optical response and colour of a metal", "method": {"name": "r²SCAN", "program": "dft", "known_error": "In our tests on 21 metals, its reflectance near 633 nm missed the measured one by 4 percentage points in the median, but by 19 to 28 in copper, TiN and AuAl₂, and in an earlier test by 38 in VN."}, "notes": ["The spectrum is that of independent particles, without local fields or spin–orbit coupling. The free electrons' damping isn't calculated, but taken as 0.1 eV. The transitions between bands are smeared by 0.1 eV, and their lifetimes, which would smooth peaks and dips, are left out.", "A reflectance is a flat surface's at normal incidence, and the colour is that of its mirror reflection in daylight. They and ε are means over polarisations. The film is free-standing and has that mean ε, and the sunlight is AM1.5G. The sphere is far smaller than the wavelength, and a value for a range is a mean over photon energy.", "r²SCAN puts the filled d bands of Au too high, so any transitions from them begin too low, in a true metal by some tenths of an eV.", "The lowest plasmon is taken as the first energy at which ε₁ rises through zero with an ε₂ under 2, or under 5 if that zero is sharp."], "structure": {"cell": {"a": 6.629, "c": 5.616}, "sites": [["Mg", "2a", 0, 0, 0], ["Au", "8f", 0.25, 0.25, 0.25], ["Zn", "4c", 0, 0.5, 0]], "relaxed_in": "r²SCAN", "starting_structure": "a calculated one from the Alexandria database"}, "values": {"unscreened_plasma_energy_of_free_electrons_eV": 7.01, "least_unscreened_plasma_energy_over_polarisations_eV": 6.32, "polarisation_of_plasmon_and_onset": "across c", "lowest_plasmon_eV": null, "interband_onset_eV": null, "reflectance_percent": {"450 nm": 72, "550 nm": 80, "633 nm": 81, "650 nm": 81}, "permittivity_at_633_nm": {"ε1": -23, "ε2": 17}, "interband_ε2": {"0.5 eV": 152, "0.75 eV": 45, "1 eV": 24, "1.25 eV": 19, "1.5 eV": 24, "2 eV": 15, "3 eV": 5.4, "5 eV": 3.9}, "plasmonic_quality_−ε1/ε2_at_633_nm": 1.3, "colour_CIELAB": {"L*": 91, "a*": 0, "b*": 6, "C*": 6}, "sunlight_absorbed_by_an_opaque_piece_percent": 21, "daylight_through_a_10_nm_film_percent": 27, "width_of_hyperbolic_range_eV": 0.0, "absorption_of_a_small_sphere_in_water_um2_per_um3": {"400 to 700 nm": 17, "700 to 1350 nm": 2.9}, "mean_interband_ε2_from_800_to_2500_nm": 42}, "ground_state": {"method": "r²SCAN", "program": "dft", "energy_above_hull_meV_per_atom": 68, "magnetic_order": "none"}, "notes_on_the_results": {"notes": ["The free electrons' plasma energy is 7.01 eV (7.3 across c and 6.3 along c). The plasmon is given for light polarised across c, where the crystal conducts best. That polarisation's ε₁ first rises through zero at 7.31 eV, but with an ε₂ of 2.6 that is too damped to count as a plasmon. With such a loss a zero counts only if its width is under a fifth of its energy, and this one's width is more than that energy. That polarisation has no plasmon up to 22 eV.", "Up to 8 eV, the mean ε₂ of the transitions between bands has local peaks of 151 at 0.4 eV and 24 at 1.6 eV. For light polarised across c, the ε₂ of the transitions between bands is already over 1 at 0.3 eV, the lowest energy that is looked at, so no onset is given.", "At 633 nm, depending on the polarisation, it reflects 78% across c and 87% along c, a contrast of 9 points.", "The absorption of a small sphere of it in water has no strong, clear peak between 0.5 and 5 eV, but rises to 99 μm² per μm³ by 5 eV. The sphere's plasmon needs ε₁ near −3.5 and a small ε₂.", "From 7.32 eV to 7.69 eV, ε₁ is negative for one polarisation and positive for another. But to count as hyperbolic it has to be larger in size than ε₂ in both, and no such range is 0.05 eV wide. Within that stretch it comes nearest at 7.50 eV, where ε is 0.16 + 2.6i across c and −0.15 + 2.5i along c."]}, "run_times": {"this_property": ["r²SCAN single point with independent-particle optics (7 atoms, 8×8×8 k-mesh, 94 bands, k·p interpolation between the k-points): 87 s on 4 vCPUs (Intel Xeon)."]}}